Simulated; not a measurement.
{"formula": "Nd2Tc2O7", "space_group": "Fd-3m", "property": "phonon spectrum", "method": {"name": "harmonic phonons by finite displacements in r²SCAN", "program": "Our DFT code for the forces and phonopy 4.13 for the interpolation, with our own scripts for the force constants and sums", "known_error": "In our tests of r²SCAN on magnetic insulators, mostly with a U, the highest optical frequency at Γ, without any longitudinal shift, was typically 1% from the measured one and at worst 35% (17 crystals), and the entropy, which lacks the spins' part, up to 22% too low (4)."}, "notes": ["The force constants are from frozen waves at 4 distinct wavevectors, on a superlattice that is at least 14 Å across.", "Its magnetic state has less symmetry than its space group, as has any distortion that comes with it, which can split modes, and where it makes two kinds of one named point, the softer is listed.", "The LO–TO splitting is from Born charges and ε∞ found by perturbation theory in our DFT code with PBEsol+U, on the crystal as relaxed in PBEsol+U, with a U of 3.5 eV on Tc, so the longitudinal modes and the highest frequency are less sure than the rest.", "The sums over the modes are given whether or not the crystal survives to each temperature, and leave out anharmonicity, thermal expansion and the spins' part.", "The sums also lack the part of the 4f electrons that are held in the core.", "An instability between the calculated wavevectors could be missed, as could a weak one to a uniform strain.", "The Debye temperature is that of a Debye spectrum with the same mean frequency, and can lie far from the usual one, which rests on the sound waves.", "The dispersion's lines are in the reciprocal axes of the conventional cell, and run from Γ up to the wave that doubles the primitive cell. A point with * is interpolated, which is least sure for the lowest branches, and can make a real mode imaginary. At ζ = 0 the longitudinal modes have their shift for that direction. The moments make some equivalent directions unlike. Each line is only one of those, and its indices don't say which.", "Our tests of these vibrations against measurement had no crystal with a partly filled 4f shell in the core.", "The remaining notes are on the crystal's structure and ground state.", "Nd is calculated as trivalent, with its 4f electrons held in the core, so their moment and levels are left out. Its PAW file is pslibrary's, regenerated with an added f projector that was set by agreement with VASP.", "r²SCAN can choose the wrong magnetic order, or give one to a crystal that really has none."], "caution": "The crystal's structure or ground state is in some doubt; see the notes after the results.", "values": {"has_imaginary_modes": false, "highest_frequency_cm-1": 721, "optical_frequencies_at_gamma_cm-1": [49, 49, 50, 95, 96, 109, 112, 112, 137, 141, 141, 176, 179, 179, 196, 208, 223, 233, 233, 256, 256, 257, 258, 287, 291, 291, 294, 295, 314, 314, 323, 323, 324, 331, 333, 365, 369, 383, 383, 412, 415, 416, 423, 423, 430, 440, 440, 485, 491, 497, 497, 548, 551, 551, 571, 572, 572, 593, 599, 599, 704, 708, 708], "frequencies_at_zone_boundary_cm-1": {"L": [52, 65, 65, 76, 77, 99, 99, 122, 125, 130, 136, 138, 165, 167, 185, 185, 186, 187, 187, 212, 214, 216, 222, 229, 235, 267, 271, 283, 292, 294, 298, 316, 323, 323, 337, 339, 354, 355, 365, 368, 386, 386, 389, 393, 420, 426, 438, 443, 444, 453, 487, 489, 550, 551, 552, 568, 569, 576, 577, 587, 590, 598, 652, 706, 707, 712], "X": [64, 64, 81, 81, 90, 91, 116, 119, 126, 126, 141, 144, 173, 178, 192, 193, 196, 196, 197, 197, 200, 211, 211, 217, 252, 252, 255, 255, 291, 291, 309, 321, 328, 330, 354, 354, 356, 357, 363, 363, 363, 388, 395, 398, 398, 426, 442, 444, 444, 455, 479, 504, 557, 557, 561, 562, 572, 572, 574, 584, 587, 603, 678, 678, 709, 717]}, "dispersion_cm-1": {"(ζ, 0, 0)": {"ζ = 0": [0, 0, 0, 49, 49, 50, 95, 96, 109, 112, 123, 137, 141, 148, 176, 179, 179, 196, 208, 223, 233, 240, 256, 256, 257, 258, 287, 291, 292, 294, 295, 314, 314, 323, 324, 324, 331, 333, 365, 369, 383, 412, 415, 416, 417, 423, 430, 434, 440, 462, 485, 491, 497, 548, 551, 551, 571, 572, 572, 593, 597, 599, 655, 704, 708, 708], "ζ = 1/2*": [51, 52, 61, 62, 64, 92, 100, 110, 121, 123, 133, 138, 144, 166, 167, 169, 187, 198, 211, 212, 219, 226, 232, 243, 248, 265, 275, 279, 286, 296, 300, 307, 320, 325, 333, 337, 339, 356, 364, 372, 377, 394, 405, 410, 411, 419, 437, 443, 446, 452, 488, 495, 523, 557, 558, 562, 568, 573, 575, 593, 594, 598, 660, 703, 707, 711], "ζ = 1": [65, 65, 79, 81, 89, 90, 116, 117, 126, 127, 139, 142, 173, 176, 190, 191, 194, 197, 197, 200, 205, 210, 211, 214, 252, 256, 261, 265, 281, 290, 310, 314, 321, 333, 351, 354, 355, 357, 357, 365, 368, 395, 395, 397, 404, 415, 443, 449, 450, 452, 486, 498, 560, 564, 566, 567, 568, 570, 580, 587, 588, 595, 677, 686, 709, 714]}, "(ζ, ζ, 0)": {"ζ = 0": [0, 0, 0, 49, 49, 50, 95, 96, 109, 112, 123, 137, 141, 148, 176, 179, 179, 196, 208, 223, 233, 240, 256, 256, 257, 258, 287, 291, 292, 294, 295, 314, 314, 323, 324, 324, 331, 333, 365, 369, 383, 412, 415, 416, 417, 423, 430, 434, 440, 462, 485, 491, 497, 548, 551, 551, 571, 572, 572, 593, 597, 599, 655, 704, 708, 708], "ζ = 1/2*": [56, 64, 68, 71, 78, 91, 103, 123, 126, 135, 137, 141, 152, 168, 170, 178, 187, 195, 206, 210, 217, 221, 225, 234, 237, 268, 269, 271, 277, 299, 311, 313, 317, 331, 336, 338, 354, 355, 362, 369, 385, 386, 393, 403, 404, 434, 436, 439, 448, 449, 485, 499, 540, 555, 562, 565, 566, 574, 577, 589, 593, 598, 659, 696, 709, 718], "ζ = 1": [64, 64, 81, 81, 90, 91, 116, 119, 126, 126, 141, 144, 173, 178, 192, 193, 196, 196, 197, 197, 200, 211, 211, 217, 252, 252, 255, 255, 291, 291, 309, 321, 328, 330, 354, 354, 356, 357, 363, 363, 363, 388, 395, 398, 398, 426, 442, 444, 444, 455, 479, 504, 557, 557, 561, 562, 572, 572, 574, 584, 587, 603, 678, 678, 709, 717]}, "(ζ, ζ, ζ)": {"ζ = 0": [0, 0, 0, 49, 49, 50, 95, 96, 110, 112, 121, 138, 141, 147, 176, 179, 179, 196, 208, 226, 233, 240, 256, 256, 257, 258, 288, 291, 291, 294, 295, 314, 314, 323, 324, 324, 331, 333, 369, 370, 383, 412, 415, 417, 417, 423, 430, 434, 440, 457, 485, 493, 497, 548, 551, 551, 571, 572, 572, 591, 598, 599, 654, 704, 708, 708], "ζ = 1/4*": [44, 45, 51, 62, 63, 92, 99, 99, 116, 118, 137, 139, 143, 158, 170, 177, 179, 197, 205, 221, 225, 232, 235, 239, 250, 268, 275, 285, 291, 294, 304, 309, 316, 322, 326, 330, 347, 353, 365, 371, 384, 396, 399, 408, 421, 424, 435, 438, 443, 451, 490, 493, 515, 549, 558, 560, 568, 573, 575, 590, 596, 599, 654, 705, 707, 710], "ζ = 1/2": [52, 65, 65, 76, 77, 99, 99, 122, 125, 130, 136, 138, 165, 167, 185, 185, 186, 187, 187, 212, 214, 216, 222, 229, 235, 267, 271, 283, 292, 294, 298, 316, 323, 323, 337, 339, 354, 355, 365, 368, 386, 386, 389, 393, 420, 426, 438, 443, 444, 453, 487, 489, 550, 551, 552, 568, 569, 576, 577, 587, 590, 598, 652, 706, 707, 712]}}, "density_of_states": {"bin_width_cm-1": 40, "percent_of_modes": [0, 7, 5, 7, 9, 9, 6, 6, 9, 8, 5, 5, 3, 3, 11, 0, 2, 5, 0]}, "mean_frequency_cm-1": 337, "mean_frequency_by_element_cm-1": {"Nd": 131, "Tc": 242, "O": 423}, "debye_temperature_of_the_mean_frequency_K": 646, "widest_gap_cm-1": 49, "branch_groups": [{"branches": 50, "range_cm-1": [0, 462], "kinetic_energy_percent": {"O": 53, "Nd": 24, "Tc": 23}}, {"branches": 12, "range_cm-1": [479, 603], "kinetic_energy_percent": {"O": 96}}, {"branches": 4, "range_cm-1": [652, 721], "kinetic_energy_percent": {"O": 96}}], "zero_point_energy_meV_per_atom": 62.6, "vibrational_free_energy_meV_per_atom": {"50 K": 62, "100 K": 61, "200 K": 51, "298 K": 34, "600 K": -56, "1000 K": -232}, "vibrational_entropy_J_per_K_mol_atoms": {"50 K": 1.5, "100 K": 5.2, "200 K": 13.4, "298 K": 20.5, "600 K": 35.7, "1000 K": 47.9}, "isochoric_heat_capacity_J_per_K_mol_atoms": {"50 K": 3.1, "100 K": 8.1, "200 K": 15.7, "298 K": 19.6, "600 K": 23.3, "1000 K": 24.3}, "isochoric_specific_heat_at_298_K_J_per_g_K": 0.361, "mean_on_site_force_constant_N_per_m": {"Nd": 208, "Tc": 414, "O": 190}, "rms_displacement_along_one_axis_at_298_K_Å": {"Nd": 0.08, "Tc": 0.054, "O": 0.075}, "rms_displacement_along_one_axis_at_0_K_Å": {"Nd": 0.034, "Tc": 0.03, "O": 0.055}}, "structure": {"origin_choice": 2, "cell": {"a": 10.449}, "sites": [["Nd", "16c", 0, 0, 0], ["Tc", "16d", 0.5, 0.5, 0.5], ["O", "8a", 0.125, 0.125, 0.125], ["O", "48f", 0.42, 0.125, 0.125]], "relaxed_in": "r²SCAN", "starting_structure": "a calculated one from the Materials Project"}, "ground_state": {"method": "r²SCAN", "program": "our DFT code", "energy_above_hull_meV_per_atom": 0, "magnetic_order_without_4f_moments": "antiferromagnetic"}, "notes_on_the_results": {"notes": ["The optical frequencies at Γ are without the shift of the longitudinal modes, which takes none above the highest.", "The zone's boundary is listed only where a wave doubles the cell. The softest mode there has 100% of its kinetic energy on Nd, and moves the atoms mostly across the wavevector. Nd moves furthest.", "The forces are those of its calculated antiferromagnetic order at 0 K.", "The remaining notes are on the crystal's structure and ground state.", "In its magnetic order, a distortion shifts atoms by up to 0.03 Å, which is averaged out in the structure that is given.", "Without a U, the gap in r²SCAN of a compound with moments on an open d shell can be several times too narrow."]}, "run_times": {"this_property": ["Our DFT code, r²SCAN single point, 82 runs (spin-polarised): from 50 s (44 atoms, 64 k-points) to 3.5 min (88 atoms, 32 k-points) on 16 vCPUs, summing to 2.8 h.", "Our DFT code, PBEsol+U single point (44 atoms, 3×3×3 k-mesh, spin-polarised): 51 s on 4 vCPUs (AMD EPYC).", "Our DFT code, PBEsol+U single point (44 atoms, 64 k-points, spin-polarised): 32 s on 16 vCPUs (AMD EPYC).", "Our DFT code, PBEsol+U relaxation (44 atoms, 3×3×3 k-mesh, spin-polarised, 8 steps): 2.0 min on 16 vCPUs (AMD EPYC).", "Our DFT code, PBEsol+U single point with band energies, 2 runs (44 atoms, 64 k-points, spin-polarised): 42 s (bands at 6 k-points) and 92 s (bands at 29 k-points) on 16 vCPUs (AMD EPYC).", "Our DFT code, PBEsol+U DFPT permittivity and Born charges with their ground state (44 atoms, 36 k-points, 144-point k-mesh for the field's response in a reduced basis, spin-polarised): 8.8 min on 32 vCPUs (AMD EPYC).", "phonopy, phonon spectrum and thermal properties from given force constants (22 atoms): 7 s on 4 vCPUs (AMD EPYC).", "phonopy, phonon density of states from given force constants (22 atoms): 4 s on 4 vCPUs (AMD EPYC).", "phonopy, phonon dispersion from given force constants (22 atoms): 2 s on 4 vCPUs (AMD EPYC).", "Together these used 50 vCPU-hours."]}}